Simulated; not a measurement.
{"formula": "PbTaSe2", "space_group": "P-6m2", "property": "relaxed structure and ground state", "method": {"name": "AM05", "program": "VASP 6.6.1", "in_general": "The crystal is relaxed with density functional theory in VASP, a plane-wave PAW code, using AM05, a GGA functional, with spin. DFT starts from a learned potential's guess (PET-MAD or PET-OMat) where that lies near the starting structure, and from the starting structure too where the guess goes far. A few collinear magnetic orders are tried wherever a moment survives, and the relaxation keeps the starting symmetry unless such an order lowers it. All this is at 0 K, for perfectly ordered crystals, without zero-point energy, spin–orbit coupling, a Hubbard U or long-range dispersion forces. VASP gives the energies, forces and stresses, and our own optimiser moves the atoms and the cell, with the stress corrected for the finite cutoff."}, "structure": {"cell": {"a": 3.426, "c": 9.358}, "sites": [["Pb", "1a", 0, 0, 0], ["Ta", "1d", "1/3", "2/3", 0.5], ["Se", "2g", 0, 0, 0.3238]], "relaxed_in": "AM05", "starting_structure": "a measured one from the Crystallography Open Database", "before_relaxation": {"space_group": "P-6m2", "cell": {"a": 3.44, "c": 9.35}, "sites": [["Pb", "1a", 0, 0, 0], ["Ta", "1d", "1/3", "2/3", 0.5], ["Se", "2g", 0, 0, 0.31]]}}, "values": {"volume_Å3_per_atom": 23.78, "density_g_per_cm3": 9.53, "formation_energy_eV_per_atom": -0.668, "band_gap_eV": 0.0, "magnetic_order": "none"}, "measured": ["Measured at an unlisted temperature: a = 3.440 Å and c = 9.350 Å (Physica B and C (Netherland) 99, 121, 1980; COD 1537921). The relaxed volume is 0.7% smaller. In the measured cell, the relaxed fractional coordinates put every atom within 0.13 Å of its measured place. One Pb atom's 2 nearest Se in the measured crystal lie at a mean of 2.90 Å, and in the relaxed one the same atoms lie at a mean of 3.03 Å. One Ta atom's 6 nearest Se in the measured crystal lie at a mean of 2.66 Å, and in the relaxed one the same atoms lie at a mean of 2.58 Å. Either the calculation or the measurement may be at fault, since published coordinates are often much less sure than the cell."], "notes_on_the_results": {"notes": ["Relaxed PbTaSe₂: space group P-6m2, 4 atoms in the primitive cell, 23.78 Å³ per atom, 9.53 g/cm³", "Neighbours: Pb has 2 Se at 3.03 Å (180° apart) and 6 Pb at 3.43 Å. Ta has 6 Se at 2.58 Å and 6 Ta at 3.43 Å [TaSe₆ trigonal prism]. Se has 3 Ta at 2.58 Å and 1 Pb at 3.03 Å.", "DFT ends in this structure both from the starting structure and from a learned potential's guess.", "Formation energy: −0.668 eV per atom, from fcc Pb (space group Fm-3m), bcc Ta (space group Im-3m) and trigonal Se (space group P3_121).", "Magnetism: no moments. No lower state came from starting with parallel spins.", "Band gap (AM05): none, so it is a metal. The density of states at the Fermi level, averaged over about 0.1 eV, is 0.45 per eV per atom."]}, "run_times": {"this_calculation": ["VASP, AM05 single point, 4 runs (4 atoms, light settings): from 18 s (324 k-points) to 29 s (54 k-points, spin-polarised) on 16 vCPUs, summing to 95 s.", "The learned potential PET-OMat, finite-difference Hessian to precondition DFT's relaxation, 3 runs (4 atoms): 7 s each on 4 vCPUs (Intel Xeon), summing to 21 s.", "VASP, AM05 relaxation, 3 runs (4 atoms): from 55 s (324 k-points, 4 steps) to 2.0 min (1,536 k-points, 4 steps) on 16 vCPUs, summing to 4.0 min.", "VASP, AM05 single point with band energies (4 atoms, 720 k-points, bands at 120 k-points): 45 s on 16 vCPUs (AMD EPYC).", "Together these used 1.7 vCPU-hours."]}}